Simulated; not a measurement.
{"formula": "Zr4O", "space_group": "Cmce", "property": "plasma frequency and Fermi velocity", "method": {"name": "r²SCAN", "program": "The DFT code and BoltzTraP2 26.3.1", "known_error": "In our tests on 28 metals, its plasma frequencies missed the measured ones by 13% in the median and were mostly too high, most of all in the magnets Fe and FeSn, at 1.7 and 2.6 times the measured."}, "notes": ["BoltzTraP2 interpolated the bands from 456 irreducible k-points. The sums over the Fermi surface are at 300 K, without spin–orbit coupling. The plasma frequency is Drude's, unscreened. All electrons are taken to have one mean free path λ, which isn't calculated. Correlations that make electrons heavier are left out."], "structure": {"cell": {"a": 6.505, "b": 11.406, "c": 5.172}, "sites": [["Zr", "8e", 0.25, 0.078, 0.25], ["Zr", "8f", 0, 0.1671, 0.7507], ["O", "4a", 0, 0, 0]], "relaxed_in": "r²SCAN", "starting_structure": "a calculated one from the Alexandria database"}, "values": {"plasma_frequency_eV": 3.03, "rms_fermi_velocity_1e5_m_per_s": 3.39, "resistivity_times_mean_free_path_1e-16_ohm_m2": 19.0, "lowest_plasma_frequency_eV": 2.56, "highest_plasma_frequency_eV": 3.61, "resistivity_times_mean_free_path_along_best_axis_1e-16_ohm_m2": 13.2, "resistivity_times_mean_free_path_along_worst_axis_1e-16_ohm_m2": 25.7}, "ground_state": {"method": "r²SCAN", "program": "dft", "energy_above_hull_meV_per_atom": 13, "magnetic_order": "none"}, "notes_on_the_results": {"notes": ["The plasma frequency is 3.61 eV along c, 2.84 along a and 2.56 along b, with a root mean square of 3.03. On their own k-mesh, these sums have 0.59 states per eV and atom at the Fermi level.", "The resistivity times λ is 13.2 × 10⁻¹⁶ Ω m² along c, 23.1 along a and 25.7 along b, with a harmonic mean of 19.0.", "The remaining notes are on the crystal's structure and ground state.", "Another structure of this formula, one from the Materials Project in space group R-3, lies 13 meV per atom below the crystal."]}, "run_times": {"this_property": ["r²SCAN single point with band energies, 5 runs (10 atoms, 252 k-points): from 8 s (bands at 80 k-points) to 19 s (bands at 320 k-points) on 16 vCPUs (AMD EPYC), summing to 67 s.", "BoltzTraP2, band interpolation and Boltzmann transport, 3 runs (10 atoms): from 4 s (7 bands, 80 irreducible k-points) to 6 s (8 bands, 456 irreducible k-points) on 4 vCPUs (AMD EPYC), summing to 14 s.", "Together these used 19 vCPU-minutes."]}}